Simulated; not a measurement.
{"material": "amorphous SiO₂/largely crystalline HfO₂ with an oxide layer of 75% Ge and 25% Y", "family": "dipole layers between amorphous silica and largely crystalline hafnia", "design": {"dopant": "Ge", "codopant": "Y", "share": 25}, "added_cations_1e14_per_cm2": {"Ge": 5.44, "Y": 1.81}, "method": "Learned potentials made this structure. NEP89 quenched the two films, and PET-MAD relaxed them, and then, with every mass set to 25 u, melted the middle of the stack at 5000 K, held it at 3200 K for 4.5 ps, cooled it to 1400 K in 9 ps and then to 100 K, and relaxed it. r²SCAN at 500 eV (PAW, Γ point, dipole correction) then relaxed it for up to 12 steps, towards 0.12 eV/Å. Atoms tagged 0 stayed where the potentials put them, and those tagged 2 moved as one body. The undoped stacks' and crystalline oxides' values were calculated beforehand in the DFT code, with the same PAW files. A threshold shift is the vacuum step of a blank, which is the same stack with a layer of HfO₂, less this stack's.", "check_against_measurements": "This method missed its check: for six elements, differences between mean shifts were 0.32 V off, where 0.25 was allowed and predicting no change gives 0.44. That supports a large change's direction, and not its size. The other quantities are unchecked. No measured shift was compared for Ge. Measured with Y alone, in other stacks: −0.14 V for 0.1 nm of its oxide, and −0.22 V for 0.7 nm (Zheng et al., IEEE Transactions on Electron Devices, 2022).", "limits": "There is no silicon channel, gate metal or fixed charge, and the layer was put at the interface by hand. The potentials have no explicit long-range electrostatics. PET-MAD's energies favour large dipoles more than r²SCAN's do, so it probably exaggerates differences between layers. The slab's free faces can set its gap. The melt's height is fixed by an assumed volume for each oxide, which the added thickness mostly repeats.", "note": "This is one small glass. Its step scatters from glass to glass by 0.6 to 1.2 V, depending on the layer, so only the mean of many is a prediction. A state's shares are as the DFT code divides it among the atoms, and another division would give other shares.", "zero_of_the_shifts": "The blank only adds HfO₂ to HfO₂, which should shift nothing, yet its vacuum step lies 0.26 ± 0.05 V from that of the stack with no layer, for an unknown cause. So the zero of these shifts is unsure by about that much, and those from the blank were mostly more negative than the measured ones. This layer's mean shift is negative from the blank and positive from the stack with no layer, so the calculation doesn't show which way it moves a threshold.", "threshold_shift_of_all_cells_V": {"mean": -0.084, "standard_error": 0.071, "cells": 126, "mean_from_the_stack_with_no_layer": 0.177}, "r2SCAN": {"vacuum_step_hafnia_less_silica_eV": -1.278, "slab_gap_eV": 3.977, "highest_filled_state_shares": {"O": 0.95, "Si": 0.01, "Hf": 0.02, "Ge": 0.01, "Y": 0.01}, "lowest_empty_state_shares": {"O": 0.57, "Si": 0.03, "Hf": 0.08, "Ge": 0.31, "Y": 0.01}, "threshold_shift_V": -0.266, "largest_force_left_eV_per_angstrom": 0.08, "dopants": {"Ge": {"effective_coordination_number": 4.38, "oxygen_bond_angstrom": 1.794, "share_of_its_oxygens_on_Si": 0.22, "share_of_its_oxygens_on_Hf": 0.61}, "Y": {"effective_coordination_number": 5.71, "oxygen_bond_angstrom": 2.305, "share_of_its_oxygens_on_Si": 0.2, "share_of_its_oxygens_on_Hf": 0.6}}, "Si_O_Si_bridges": 44, "oxygens_on_one_Si": 8, "O_O_bonds": 0}, "structure_from_the_learned_potentials": {"cell_angstrom": [10.5, 10.5, 29.0], "elements": "O Si Si Si O O O Si O O O O O O O Si O O Si Si O O Si O O Si O O Si O Si O Si O Si O O O Si O O O O O Si Si O O O Si O O O O Si O O Si O O O O O Si O Si O Si Si Si O O O O O Hf O Hf O O Hf Hf Hf Hf Hf O O O Hf O O O O Hf O Hf O O O O O O O O O O O O O Hf O Hf Hf O Hf Hf O O O O Hf Hf O O O Hf O O Hf O Hf Hf Hf O O O Hf O O O O Hf O O O Ge O Ge Ge O O O O Y O Ge O O Ge Ge O O O Y O O O", "tags": "11101010011010101100010010001110100001111110111101101010100001010011101011112111111121212122222122121222122212212221111121112221112222112212212111111111111111111111111", "positions_angstrom": [[4.297, 8.008, 13.784], [5.708, 9.484, 10.166], [3.926, 8.217, 12.2], [6.634, 8.382, 7.479], [2.817, 2.125, 11.419], [3.826, 2.789, 8.794], [6.612, 0.045, 11.013], [9.465, 2.589, 8.246], [0.504, 2.255, 7.783], [9.207, 6.649, 13.108], [10.332, 7.128, 10.842], [0.215, 10.23, 7.74], [1.511, 0.452, 16.289], [9.564, 5.928, 6.059], [4.208, 9.954, 9.632], [0.152, 10.073, 6.105], [0.097, 2.632, 11.914], [5.33, 2.437, 10.808], [8.408, 1.641, 5.81], [4.251, 2.934, 7.254], [5.741, 6.997, 7.48], [3.174, 5.658, 14.581], [5.97, 5.375, 7.401], [7.142, 5.053, 6.338], [7.712, 6.384, 10.642], [5.689, 0.572, 6.072], [8.088, 7.968, 6.935], [10.138, 7.206, 8.37], [9.173, 2.088, 11.375], [3.406, 4.41, 10.784], [6.337, 5.572, 10.296], [8.391, 1.663, 7.444], [3.341, 5.963, 10.429], [6.766, 9.087, 8.921], [2.854, 0.858, 6.117], [1.548, 0.157, 5.445], [4.211, 0.313, 5.402], [1.589, 0.559, 9.917], [0.788, 7.27, 9.549], [5.45, 2.631, 13.375], [3.131, 6.879, 11.751], [7.414, 10.417, 13.55], [2.002, 6.138, 9.491], [4.683, 4.481, 6.955], [2.231, 4.354, 14.734], [2.64, 9.799, 10.21], [5.315, 8.422, 11.369], [9.233, 2.377, 9.799], [3.076, 2.492, 6.192], [6.218, 3.084, 12.023], [8.276, 8.619, 11.708], [6.43, 4.784, 8.837], [1.757, 8.592, 9.578], [9.149, 4.119, 7.85], [8.875, 7.111, 11.615], [2.651, 0.53, 7.728], [2.952, 9.484, 11.799], [9.586, 7.378, 6.836], [9.504, 0.503, 5.411], [8.792, 3.213, 5.411], [6.974, 1.133, 5.221], [4.878, 6.318, 9.974], [6.045, 9.573, 6.566], [3.846, 2.92, 10.4], [5.433, 1.809, 7.108], [8.686, 4.574, 6.356], [9.15, 0.504, 11.643], [7.842, 10.114, 11.996], [1.585, 2.472, 12.459], [1.196, 0.878, 8.361], [7.81, 2.705, 12.002], [10.424, 8.464, 5.939], [8.325, 2.696, 20.112], [4.804, 2.763, 20.209], [0.706, 3.261, 17.557], [8.41, 6.879, 18.373], [10.09, 1.375, 21.964], [3.018, 4.236, 19.637], [4.799, 7.977, 20.094], [8.304, 5.308, 19.705], [3.854, 1.771, 14.251], [10.121, 4.021, 19.532], [10.093, 9.598, 19.629], [6.585, 9.212, 19.754], [6.59, 5.154, 23.352], [1.282, 2.75, 20.045], [4.842, 9.106, 23.717], [3.434, 0.383, 18.084], [4.842, 7.738, 22.246], [6.644, 5.391, 17.556], [3.086, 3.904, 21.766], [6.59, 6.622, 21.958], [10.094, 3.903, 21.77], [10.09, 5.153, 23.355], [3.088, 1.374, 21.961], [8.205, 1.512, 18.101], [4.837, 3.857, 23.717], [1.343, 9.103, 23.718], [3.072, 3.153, 15.433], [10.089, 6.622, 21.962], [1.446, 0.057, 19.666], [1.342, 3.856, 23.729], [1.339, 1.046, 23.779], [8.34, 1.049, 23.778], [3.161, 8.217, 18.147], [8.336, 6.301, 23.776], [6.597, 3.902, 21.769], [4.841, 1.047, 23.771], [5.024, 5.213, 19.645], [4.841, 2.488, 22.246], [6.598, 9.151, 21.763], [1.554, 1.469, 18.095], [1.339, 7.738, 22.244], [1.339, 6.299, 23.776], [8.341, 7.74, 22.244], [1.375, 6.888, 18.305], [5.075, 0.096, 19.772], [10.082, 0.765, 18.27], [1.208, 5.298, 19.782], [3.067, 5.665, 18.139], [10.09, 10.4, 23.35], [3.15, 9.46, 19.686], [1.406, 8.076, 20.071], [1.396, 7.427, 16.393], [3.092, 6.623, 21.962], [6.592, 10.403, 23.348], [10.092, 9.152, 21.762], [6.218, 2.293, 18.247], [6.692, 4.018, 19.552], [8.34, 8.037, 20.153], [1.339, 2.49, 22.253], [8.342, 2.492, 22.251], [3.089, 10.399, 23.348], [8.345, 3.857, 23.728], [8.831, 3.397, 17.828], [10.111, 5.585, 17.808], [3.089, 5.152, 23.353], [6.594, 1.374, 21.959], [8.382, 6.963, 16.22], [4.842, 6.3, 23.779], [8.344, 9.106, 23.72], [4.808, 6.773, 18.3], [3.089, 9.151, 21.761], [4.645, 7.347, 16.3], [1.872, 1.284, 13.58], [4.64, 6.547, 14.772], [1.437, 9.14, 14.301], [10.04, 4.212, 16.573], [8.457, 0.303, 14.898], [4.261, 0.229, 15.187], [3.297, 2.774, 18.269], [8.086, 10.476, 19.455], [1.978, 3.854, 13.196], [3.012, 9.079, 15.967], [9.856, 1.358, 14.484], [4.637, 1.614, 18.798], [8.628, 4.372, 15.451], [7.654, 0.82, 16.324], [0.66, 0.145, 14.755], [7.384, 5.543, 15.89], [6.142, 4.667, 11.636], [6.611, 7.939, 18.22], [9.598, 9.492, 15.21], [10.295, 7.412, 14.874], [6.145, 5.653, 14.631], [0.773, 4.803, 15.344], [10.031, 8.157, 18.27]]}, "structure_after_r2SCAN": {"cell_angstrom": [10.5, 10.5, 29.0], "elements": "O Si Si Si O O O Si O O O O O O O Si O O Si Si O O Si O O Si O O Si O Si O Si O Si O O O Si O O O O O Si Si O O O Si O O O O Si O O Si O O O O O Si O Si O Si Si Si O O O O O Hf O Hf O O Hf Hf Hf Hf Hf O O O Hf O O O O Hf O Hf O O O O O O O O O O O O O Hf O Hf Hf O Hf Hf O O O O Hf Hf O O O Hf O O Hf O Hf Hf Hf O O O Hf O O O O Hf O O O Ge O Ge Ge O O O O Y O Ge O O Ge Ge O O O Y O O O", "tags": "11101010011010101100010010001110100001111110111101101010100001010011101011112111111121212122222122121222122212212221111121112221112222112212212111111111111111111111111", "positions_angstrom": [[4.243, 8.132, 13.733], [5.718, 9.538, 10.137], [3.921, 8.295, 12.145], [6.634, 8.382, 7.479], [2.857, 2.191, 11.415], [3.826, 2.789, 8.794], [6.618, 0.121, 10.951], [9.465, 2.589, 8.246], [0.504, 2.255, 7.783], [9.154, 6.726, 13.047], [10.364, 7.214, 10.832], [0.215, 10.23, 7.74], [1.456, 0.589, 16.177], [9.564, 5.928, 6.059], [4.22, 9.999, 9.592], [0.152, 10.073, 6.105], [0.103, 2.738, 11.828], [5.374, 2.527, 10.794], [8.408, 1.641, 5.81], [4.251, 2.934, 7.254], [5.741, 6.997, 7.48], [3.143, 5.783, 14.496], [5.97, 5.375, 7.401], [7.142, 5.053, 6.338], [7.743, 6.446, 10.554], [5.689, 0.572, 6.072], [8.088, 7.968, 6.935], [10.138, 7.206, 8.37], [9.169, 2.153, 11.368], [3.44, 4.47, 10.744], [6.358, 5.635, 10.261], [8.391, 1.663, 7.444], [3.364, 6.02, 10.389], [6.766, 9.087, 8.921], [2.854, 0.858, 6.117], [1.548, 0.157, 5.445], [4.211, 0.313, 5.402], [1.591, 0.601, 9.916], [0.803, 7.315, 9.526], [5.459, 2.772, 13.359], [3.149, 6.941, 11.706], [7.364, 10.457, 13.483], [2.012, 6.181, 9.469], [4.683, 4.481, 6.955], [2.196, 4.484, 14.644], [2.652, 9.844, 10.162], [5.326, 8.491, 11.348], [9.19, 2.38, 9.786], [3.076, 2.492, 6.192], [6.242, 3.19, 12.013], [8.273, 8.693, 11.608], [6.43, 4.784, 8.837], [1.782, 8.634, 9.516], [9.149, 4.119, 7.85], [8.875, 7.187, 11.55], [2.651, 0.53, 7.728], [2.948, 9.548, 11.748], [9.586, 7.378, 6.836], [9.504, 0.503, 5.411], [8.792, 3.213, 5.411], [6.974, 1.133, 5.221], [4.9, 6.383, 9.94], [6.045, 9.573, 6.566], [3.884, 2.977, 10.387], [5.433, 1.809, 7.108], [8.686, 4.574, 6.356], [9.157, 0.573, 11.659], [7.836, 10.178, 11.942], [1.579, 2.578, 12.392], [1.196, 0.878, 8.361], [7.825, 2.79, 12.008], [10.424, 8.464, 5.939], [8.282, 2.919, 19.963], [4.753, 2.977, 20.059], [0.668, 3.47, 17.436], [8.374, 7.094, 18.229], [10.046, 1.615, 21.816], [2.969, 4.441, 19.497], [4.754, 8.205, 19.954], [8.267, 5.53, 19.557], [3.817, 1.922, 14.156], [10.079, 4.227, 19.389], [10.046, 9.811, 19.478], [6.548, 9.427, 19.611], [6.546, 5.394, 23.204], [1.241, 2.969, 19.905], [4.797, 9.346, 23.568], [3.395, 0.604, 17.947], [4.797, 7.978, 22.098], [6.604, 5.561, 17.427], [3.041, 4.143, 21.618], [6.545, 6.862, 21.81], [10.049, 4.143, 21.621], [10.045, 5.392, 23.207], [3.043, 1.614, 21.813], [8.168, 1.722, 17.971], [4.792, 4.096, 23.569], [1.298, 9.342, 23.57], [3.009, 3.277, 15.36], [10.044, 6.862, 21.814], [1.401, 0.272, 19.511], [1.297, 4.096, 23.581], [1.294, 1.285, 23.631], [8.295, 1.289, 23.63], [3.11, 8.428, 18.008], [8.292, 6.54, 23.628], [6.552, 4.141, 21.621], [4.796, 1.287, 23.623], [4.988, 5.421, 19.515], [4.796, 2.728, 22.097], [6.553, 9.391, 21.615], [1.514, 1.67, 17.94], [1.295, 7.977, 22.095], [1.294, 6.539, 23.628], [8.296, 7.979, 22.096], [1.337, 7.095, 18.176], [5.044, 0.314, 19.618], [10.038, 0.98, 18.126], [1.151, 5.516, 19.634], [3.028, 5.877, 18.026], [10.045, 10.639, 23.201], [3.108, 9.686, 19.538], [1.359, 8.303, 19.928], [1.376, 7.58, 16.254], [3.047, 6.863, 21.814], [6.548, 10.642, 23.2], [10.048, 9.392, 21.614], [6.178, 2.501, 18.099], [6.661, 4.241, 19.388], [8.308, 8.265, 20.001], [1.295, 2.73, 22.104], [8.297, 2.732, 22.102], [3.044, 10.639, 23.2], [8.3, 4.097, 23.579], [8.784, 3.605, 17.69], [10.066, 5.793, 17.645], [3.044, 5.391, 23.205], [6.549, 1.613, 21.81], [8.314, 7.147, 16.083], [4.797, 6.539, 23.631], [8.299, 9.346, 23.571], [4.766, 6.979, 18.197], [3.045, 9.391, 21.613], [4.612, 7.498, 16.202], [1.812, 1.406, 13.526], [4.603, 6.668, 14.698], [1.364, 9.279, 14.167], [9.996, 4.401, 16.442], [8.396, 0.416, 14.817], [4.212, 0.372, 15.063], [3.25, 2.993, 18.13], [8.04, 10.695, 19.317], [1.981, 3.968, 13.103], [2.96, 9.212, 15.818], [9.776, 1.485, 14.383], [4.597, 1.835, 18.648], [8.591, 4.554, 15.314], [7.594, 0.96, 16.228], [0.602, 0.288, 14.647], [7.346, 5.708, 15.769], [6.174, 4.768, 11.618], [6.569, 8.132, 18.091], [9.548, 9.628, 15.139], [10.26, 7.57, 14.76], [6.1, 5.786, 14.52], [0.733, 4.943, 15.208], [9.993, 8.374, 18.114]]}, "run_times": ["melt and quench of 2 cells with the learned potential PET-MAD, 64 runs (167 atoms): 2,322 to 6,673 s each on 4 vCPUs (AMD EPYC, Intel Xeon).", "r²SCAN relaxation, 127 runs (167 atoms): 107 to 737 s each on 16 vCPUs (AMD EPYC, Intel Xeon).", "HSE06 single point, 4 runs (167 atoms): 471 to 529 s each on 16 vCPUs (AMD EPYC)."]}